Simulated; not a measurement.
{"material": "amorphous Hf₅₉Al₂₉Zr₁₂ oxide", "nominal_atomic_percent": {"Al": 10.16, "Hf": 20.67, "O": 64.97, "Zr": 4.2}, "how_its_cells_were_made": "The learned potential PET-MAD-S 1.6 cooled 6 melts of about 98 atoms (starting temperature 4100 to 4500 K) at 91 to 270 K/ps, with its pressure corrected to DFT's, to 45% of their starting temperature, and then to 300 K in a few ps. VASP, in r²SCAN+rVV10 without spin, then relaxed each glass's atoms and volume at 0 K. Springs kept the hot anions from pairing. So fast a quench leaves more disorder than a real glass has, and the composition may really crystallise or unmix.", "cell": "Number 1 of 6. One cell's values scatter about the glass's.", "atoms_in_the_cell": {"Al": 10, "Hf": 21, "O": 65, "Zr": 4}, "structure": {"method": "A learned potential's quench, last relaxed in r²SCAN+rVV10 by our DFT code.", "cubic_cell_side_angstrom": 10.565, "positions_angstrom": {"Al": [[1.86, 1.16, 2.28], [1.99, 7.85, 6.88], [3.66, 1.68, 10.33], [7.12, 1.47, 5.23], [9.7, 7.76, 8.54], [9.04, 5.21, 10.09], [10.11, 7.94, 0.95], [1.8, 7.01, 3.48], [6.01, 3.71, 0.15], [5.29, 2.36, 2.57]], "Hf": [[3.77, 9.18, 4.06], [0.02, 9.92, 3.64], [9.57, 7.38, 5.48], [1.71, 3.74, 4.54], [8.78, 2.38, 2.39], [1.37, 2.36, 7.33], [8.83, 10.31, 0.47], [7.25, 9.2, 3.18], [2.87, 4.02, 1.42], [0.05, 2.89, 10.16], [7.03, 5.03, 7.59], [4.8, 3.41, 5.74], [4.02, 0.21, 7.21], [6.72, 1.42, 8.45], [3.06, 7.7, 0.71], [1.56, 10.03, 9.44], [5.13, 10.03, 0.76], [9.01, 4.07, 5.13], [6.31, 5.35, 2.91], [7.0, 7.24, 0.35], [6.73, 8.68, 6.34]], "O": [[7.78, 7.86, 4.69], [2.48, 2.63, 3.07], [4.64, 4.07, 2.55], [9.0, 6.43, 1.1], [8.6, 5.66, 6.41], [2.03, 1.95, 0.61], [6.83, 10.28, 4.87], [2.69, 7.59, 5.24], [0.34, 7.28, 7.04], [8.53, 8.38, 7.29], [8.54, 2.12, 4.42], [2.57, 9.34, 7.65], [8.87, 8.29, 10.14], [3.69, 0.04, 5.35], [5.75, 9.91, 7.64], [5.01, 7.99, 0.17], [0.31, 3.6, 6.05], [0.12, 1.11, 2.71], [0.55, 0.88, 6.29], [4.29, 1.23, 1.62], [3.28, 7.62, 2.72], [3.11, 5.76, 0.22], [0.0, 9.31, 8.44], [5.27, 0.87, 9.84], [4.24, 3.35, 10.55], [8.03, 4.48, 3.28], [9.29, 8.9, 2.33], [9.45, 1.61, 0.57], [3.25, 4.81, 5.26], [6.7, 3.34, 9.13], [9.39, 3.84, 8.97], [5.26, 1.84, 7.02], [1.86, 5.24, 3.1], [0.27, 9.65, 0.49], [7.19, 3.49, 6.15], [7.02, 9.32, 0.84], [8.18, 0.3, 9.2], [2.89, 6.5, 7.63], [0.55, 8.04, 4.18], [5.12, 8.13, 5.18], [9.59, 9.65, 5.33], [10.05, 5.79, 4.31], [6.15, 6.88, 7.16], [0.32, 1.27, 8.83], [10.35, 6.28, 9.39], [1.0, 4.43, 0.71], [1.58, 3.8, 8.78], [6.24, 5.34, 0.78], [1.82, 7.86, 9.73], [3.14, 9.82, 0.28], [5.24, 9.63, 2.76], [5.63, 5.3, 4.77], [10.4, 3.52, 3.38], [2.09, 10.16, 3.13], [6.7, 7.26, 2.4], [0.91, 7.12, 1.75], [9.19, 4.0, 0.94], [6.69, 2.73, 1.52], [7.65, 6.02, 9.31], [7.89, 1.06, 6.81], [2.86, 2.52, 6.02], [5.71, 2.19, 4.27], [2.89, 1.17, 8.72], [5.02, 4.66, 7.28], [7.97, 0.47, 2.37]], "Zr": [[4.4, 6.37, 6.07], [9.6, 0.03, 7.22], [1.77, 5.78, 9.17], [10.28, 5.25, 2.27]]}}, "density": {"method": "The volume that VASP's r²SCAN+rVV10 gave after the learned potential's quench.", "known_error": "It was 4% from the measured density (root mean square) in 45 oxide glasses and dense films.", "g_per_cm3": 7.64}, "thermal_conductivity": {"method": "Calculated by the harmonic theory of Allen and Feldman, in r²SCAN+rVV10 without spin, by our plane-wave PAW DFT code. That relaxed the cell's atoms again at its volume, to 0.003 eV/Å, and found its force constants by perturbation theory, at 500 eV and Γ. They were interpolated to 4×4×4 wavevectors, with the long-ranged forces of the Born charges. A mode's diffusivity sums its couplings to the others by the heat flux, and we gave that sum's delta function a Gaussian's standard deviation of 1.2 meV, which is four spacings of the lower half of the modes. The modes have Bose–Einstein statistics, and the structure is frozen at every temperature. Anharmonicity, the long free paths of sound waves, any electrons' heat and a film's interfaces are left out.", "known_error": "It usually reads low, and it failed its check on films. For about 55 bulk oxide glasses at room temperature, it gave a median 0.8 of the measured value, and 0.65 to 1.1 for eight in ten. About a quarter of those were measured as diffusivities, which we multiplied by our own heat capacities. For 19 oxide and nitride films the median was 0.8 too, but that range was 0.5 to 1.6, and it predicted the changes between one laboratory's films no better than assuming none. In–Zn and In–Ga–Zn oxides read 0.45 to 0.75, and no oxide of Hf or Zr could be checked. Other temperatures are nearly unchecked, and the cold values can be much lower still, as Si₃N₄'s was at 100 K.", "at_300_k_w_per_m_k": 0.86, "along_x_y_and_z_at_300_k_w_per_m_k": [0.834, 0.922, 0.824], "by_temperature_w_per_m_k": {"100 K": 0.394, "150 K": 0.559, "200 K": 0.69, "250 K": 0.788, "300 K": 0.86, "400 K": 0.952, "500 K": 1.0, "600 K": 1.04}}, "dielectric_response": {"method": "Perturbation theory in r²SCAN+rVV10 by our DFT code, on a shifted 2×2×2 mesh, with the ions' part from the harmonic modes at Γ. One soft mode can dominate that part in a cell.", "known_error": "These weren't themselves checked against measurements. In 356 oxide cells both constants were a median 2% above those of a method in VASP, whose static constant erred by about 25% against measured oxides. That one was 1.6 to 1.8 times too high for five of nine films with much La or Zr, and only 0.4 to 0.6 of the four highest measured constants, those of Nb₂O₅, SrTa₂O₆, LaLuO₃ and a bismuth borate.", "electronic_dielectric_constant": 4.07, "static_dielectric_constant": 17.5, "mean_born_charges_e": {"Al": 3.02, "Hf": 4.93, "O": -2.36, "Zr": 4.92}}, "notes_on_the_results": {"remarks": ["1 of the 6 melts showed Bragg peaks at first, and ended amorphous only when cooled again, faster."]}, "run_times": ["r²SCAN+rVV10 relaxation, perturbation theory with a field and Allen–Feldman sums in our DFT code (100 atoms): 707 s on 16 vCPUs (AMD EPYC)."]}